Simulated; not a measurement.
{"formula": "C8H5FeNO2S", "space_group": "P-1", "property": "Bader charges", "method": {"name": "r²SCAN+rVV10, with Bader's analysis of the density", "program": "our DFT code", "known_error": "In our tests on over 100 crystals, our DFT code's and VASP's mean charges of an element differed by 0.01 e in the median, and by about 0.3 e at most, in perchlorates, where our DFT code's match a calculation with all the electrons."}, "notes": ["Sites are numbered by element in the order of the structure's list, and are given only where an element's atoms differ by 0.05 e or more.", "A Bader charge is not an oxidation state: in a salt it's usually smaller, and in an alloy it also counts how the atoms share the space.", "Our own script averages the atoms' charges, and gives any maximum of the density on a bond between two like atoms of a non-metal or metalloid to those atoms.", "The remaining notes are on the crystal's structure and ground state.", "In a crystal of molecules, the gap in r²SCAN+rVV10 was typically 35 to 45% narrower than by G₀W₀ in our tests."], "values": {"mean_charges_e": {"N": -1.3, "H": 0.12, "Fe": 0.9, "C": 0.25, "O": -1.2, "S": 0.16}, "charges_of_unlike_sites_e": {"H1": 0.16, "H2": 0.11, "H3": 0.13, "H4": 0.12, "H5": 0.1, "C1": 0.58, "C2": 0.99, "C3": 1.03, "C4": -0.11, "C5": -0.12, "C6": -0.13, "C7": -0.13, "C8": -0.1}, "mean_basin_volumes_Å3": {"N": 21.3, "H": 6.2, "Fe": 9.1, "C": 10.1, "O": 19.9, "S": 27.0}}, "structure": {"cell": {"a": 6.651, "b": 6.893, "c": 10.668, "alpha": 93.05, "beta": 94.92, "gamma": 117.6}, "sites": [["N", "2i", 0.1113, 0.3435, 0.137], ["H", "2i", 0.2233, 0.5557, 0.9451], ["H", "2i", 0.2694, 0.6895, 0.7122], ["H", "2i", 0.3071, 0.2098, 0.9496], ["H", "2i", 0.3782, 0.4221, 0.5714], ["H", "2i", 0.3967, 0.1262, 0.7176], ["Fe", "2i", 0.0347, 0.2352, 0.7354], ["C", "2i", 0.1082, 0.2494, 0.2253], ["C", "2i", 0.1328, 0.7153, 0.3805], ["C", "2i", 0.1717, 0.8477, 0.1597], ["C", "2i", 0.2729, 0.4875, 0.8678], ["C", "2i", 0.2961, 0.5567, 0.7448], ["C", "2i", 0.3153, 0.3019, 0.8698], ["C", "2i", 0.3532, 0.4149, 0.6698], ["C", "2i", 0.3668, 0.2612, 0.7482], ["O", "2i", 0.2427, 0.6785, 0.4549], ["O", "2i", 0.3085, 0.9056, 0.0921], ["S", "2i", 0.1058, 0.1204, 0.3531]], "relaxed_in": "r²SCAN+rVV10", "starting_structure": "a measured one from the Crystallography Open Database"}, "ground_state": {"method": "r²SCAN+rVV10", "program": "our DFT code", "energy_above_hull_meV_per_atom": 341, "magnetic_order": "none"}, "notes_on_the_results": {"notes": ["The basins leave out 3% of the cell, where the density is under 0.001 electrons per bohr³."]}, "run_times": {"this_property": ["Our DFT code, r²SCAN+rVV10 single point with Bader charges (36 atoms, 108 k-points): 51 s on 16 vCPUs (Intel Xeon)."]}}